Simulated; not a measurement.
{"formula": "La4C2Cl5", "space_group": "Immm", "property": "orbital make-up of the electronic states", "method": {"name": "r²SCAN+rVV10, with Löwdin's projections of the states", "program": "our DFT code", "known_error": "In our tests on 61 crystals, our DFT code and VASP agreed within 0.05 eV on a centre and 1 point on a share nine times in ten, but another choice of orbitals often changes a share by 10 to 60% of itself, and typically moves a centre by 0.1 eV, or by 0.3 for an early metal's d and 0.7 for a metal's p."}, "notes": ["Our DFT code projects the states on free atoms' orbitals, made orthogonal by Löwdin's method, and our own script averages over energy, so counts and shares are approximate.", "A shell's centre is the mean energy of the middle 80% of its filled states, over all its element's atoms, and its marks are the means around their 10% and 90% points. Its count includes its share of the bonds, so a formally empty shell has one too.", "Energies are from the Fermi level, and states are counted down to −12 eV, or −17 for La 5d, C 2p and Cl 3p. A shell may have gaps between its marks, so its centre is a mean and needn't be a level. Weight in a distant band can pull a mark far out, and the centre too.", "Densities of states are of both spins, and are converged to about 5%, except beside narrow peaks and in dips. Those at the Fermi level are averaged over about 0.1 eV, so beside a steep edge they take in its tail.", "The rest of the states lies in shells that aren't named, such as most elements' outer s, or in no orbital, as between the atoms. Most metals' empty p shells aren't projected on, so their neighbours' counts and shares take in part of that weight.", "The d shell of La is wide enough to take in part of the neighbours' states, so its weight in the filled states and at the Fermi level can be too high.", "The f shell of La is empty in the free atom, so its count is mixed in from other states, and its weight in the filled states and at the Fermi level depends much on the projection."], "caution": "The crystal's structure or ground state is in some doubt; see the notes after the results.", "values": {"filled_shells": {"La 5d": {"electrons_per_atom": 1.8, "centre_eV": -3.69, "lower_mark_eV": -7.3, "upper_mark_eV": -0.5}, "La 4f": {"electrons_per_atom": 0.2, "centre_eV": -2.97, "lower_mark_eV": -6.4, "upper_mark_eV": -0.5}, "C 2p": {"electrons_per_atom": 3.0, "centre_eV": -3.64, "lower_mark_eV": null, "upper_mark_eV": -1.0}, "Cl 3p": {"electrons_per_atom": 5.4, "centre_eV": -5.95, "lower_mark_eV": -6.8, "upper_mark_eV": -5.2}}, "states_at_the_fermi_level_per_eV_per_atom": 0.19, "mean_states_per_eV_per_atom_in_ranges_from_the_fermi_level": {"−1.5 to 0 eV": 0.24, "−0.3 to 0 eV": 0.17, "0 to 0.3 eV": 0.18, "0 to 1.5 eV": 0.55}, "shares_at_the_fermi_level_percent": {"La 5d": 81, "La 4f": 7, "Cl 3p": 7, "C 2p": 1, "the rest": 5}, "states_at_the_fermi_level_per_eV_per_atom_of_its_element": {"La 5d": 0.42, "La 4f": 0.034, "C 2p": 0.013, "Cl 3p": 0.027}}, "structure": {"cell": {"a": 3.931, "b": 7.931, "c": 17.285}, "sites": [["La", "4g", 0, 0.286, 0], ["La", "4i", 0, 0, 0.3255], ["C", "4i", 0, 0, 0.4588], ["Cl", "2b", 0, 0.5, 0.5], ["Cl", "8l", 0, 0.2226, 0.1681]], "relaxed_in": "r²SCAN+rVV10", "starting_structure": "a calculated one from the Materials Project"}, "ground_state": {"method": "r²SCAN+rVV10", "program": "our DFT code", "energy_above_hull_meV_per_atom": 0, "magnetic_order": "none"}, "notes_on_the_results": {"notes": ["Part of C 2p lies far down, among the s bands, which pull its lower mark down to −8.3 eV, so that isn't given as a value.", "Within 1.5 eV of the Fermi level the density of states, per eV and atom and averaged over about 0.1 eV, is highest (1.72) at the upper end of that range. Within 1.5 eV of the Fermi level it is lowest (0.16) at −0.20 eV.", "The remaining notes are on the crystal's structure and ground state.", "Learned potentials relaxed some other structures of this formula and put them higher, and DFT didn't calculate them, so one may still be lower."]}, "run_times": {"this_property": ["Our DFT code, r²SCAN+rVV10 single point with density of states (11 atoms, 9×9×9 k-mesh, 17×17×17 k-mesh for the density of states): 83 s on 16 vCPUs (AMD EPYC)."]}}